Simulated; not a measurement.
{"formula": "CaAg2PuS4", "space_group": "I-4m2", "property": "orbital make-up of the electronic states", "method": {"name": "r²SCAN, with Löwdin's projections of the states", "program": "our DFT code", "known_error": "In our tests on 61 crystals, our DFT code and VASP agreed within 0.05 eV on a centre and 1 point on a share nine times in ten, but another choice of orbitals often changes a share by 10 to 60% of itself, and typically moves a centre by 0.1 eV, or by 0.3 for an early metal's d and 0.7 for a metal's p."}, "notes": ["Our DFT code projects the states on free atoms' orbitals, made orthogonal by Löwdin's method, and our own script averages over energy, so counts and shares are approximate.", "A shell's centre is the mean energy of the middle 80% of its filled states, over all its element's atoms, and its marks are the means around their 10% and 90% points. Its count includes its share of the bonds, so a formally empty shell has one too.", "Energies are from the Fermi level, and states are counted down to −12 eV, or −17 for Pu 6d and S 3p. A shell may have gaps between its marks, so its centre is a mean and needn't be a level. Weight in a distant band can pull a mark far out, and the centre too.", "In reality the 5f states of Pu are much changed by spin–orbit coupling and by correlation, which are left out, so their figures are only a rough guide.", "Densities of states are of both spins, and are converged to about 5%, except beside narrow peaks and in dips. Those at the Fermi level are averaged over about 0.1 eV, so beside a steep edge they take in its tail.", "The rest of the states lies in shells that aren't named, such as most elements' outer s, or in no orbital, as between the atoms. Most metals' empty p shells aren't projected on, so their neighbours' counts and shares take in part of that weight.", "The empty d shell of Ca is projected on for the shares, and not for the counts.", "The d shells of Ca and Pu are wide enough to take in part of the neighbours' states, so their weight in the filled states and at the Fermi level can be too high.", "The remaining notes are on the crystal's structure and ground state.", "A partly filled 5f shell has several states in r²SCAN, and a calculation can end in one that is up to 0.1 eV per atom above the lowest, with another gap and another ranking of the magnetic orders.", "r²SCAN puts the filled 5f levels of plutonium too high and the empty ones too low, which can close a gap, and then makes its magnetic order unreliable.", "r²SCAN can give a metal moments that are too large, or that the real one lacks, and can choose the wrong order."], "caution": "The crystal's structure or ground state is in some doubt; see the notes after the results.", "values": {"filled_shells": {"Ag 4d": {"electrons_per_atom": 9.8, "centre_eV": -3.65, "lower_mark_eV": -4.6, "upper_mark_eV": -2.1}, "Pu 6d": {"electrons_per_atom": 2.3, "centre_eV": null, "lower_mark_eV": null, "upper_mark_eV": -2.3}, "Pu 5f": {"electrons_per_atom": 5.2, "centre_eV": -1.64, "lower_mark_eV": -2.8, "upper_mark_eV": -0.7}, "S 3p": {"electrons_per_atom": 4.8, "centre_eV": -2.99, "lower_mark_eV": -4.7, "upper_mark_eV": -1.2}}, "states_at_the_fermi_level_per_eV_per_atom": null, "mean_states_per_eV_per_atom_in_ranges_from_the_fermi_level": {"−1.5 to 0 eV": 0.53, "−0.3 to 0 eV": 0.22, "0 to 0.3 eV": 0.61, "0 to 1.5 eV": 0.25}, "shares_at_the_fermi_level_percent": {"Pu 5f": 72, "S 3p": 18, "Ag 4d": 6, "Pu 6d": 1, "Ca 3d": 1, "the rest": 2}, "states_at_the_fermi_level_per_eV_per_atom_of_its_element": null}, "structure": {"cell": {"a": 5.456, "c": 11.703}, "sites": [["Ag", "2a", 0, 0, 0], ["Ag", "2c", 0, 0.5, 0.25], ["Ca", "2b", 0, 0, 0.5], ["Pu", "2d", 0, 0.5, 0.75], ["S", "4e", 0, 0, 0.2576], ["S", "4f", 0, 0.5, 0.5178]], "relaxed_in": "r²SCAN", "starting_structure": "a calculated one from the Alexandria database"}, "ground_state": {"method": "r²SCAN", "program": "our DFT code", "energy_above_hull_meV_per_atom": 33, "magnetic_order": "ferromagnetic", "kind_of_order_is_decided_in_this_method": false}, "notes_on_the_results": {"notes": ["Part of Pu 6d lies far down, among the s bands, which pull its lower mark down to −12.9 eV, and can pull its centre too, which comes out at −5.59 eV, so neither is given as a value.", "No value is given for the states at the Fermi level, since the states vary too steeply with energy there for an average to describe them.", "Within 1.5 eV of the Fermi level the density of states, per eV and atom and averaged over about 0.1 eV, is highest (1.12) at the lower end of that range. Unaveraged, it is under 0.002, as in a gap or a very light band, from about +0.91 to +1.56 eV.", "The remaining notes are on the crystal's structure and ground state.", "The ground state's moments on plutonium are the spins alone, without the orbital moments that spin–orbit coupling brings. The real moments on plutonium, and their order, may be quite different, or they may vanish.", "The magnetic order is undecided, since the lowest states are too close to rank with confidence.", "A distortion to a lower symmetry strains the crystal by up to 0.8% and shifts atoms by up to 0.05 Å, which is averaged out in the structure that is given."]}, "run_times": {"this_property": ["Our DFT code, r²SCAN single point with density of states, 2 runs (16 atoms, 7×7×7 k-mesh, 13×13×13 k-mesh for the density of states, spin-polarised): 18 to 19 min each on 16 vCPUs (Intel Xeon).", "Of these, the runs added for the analysis of the shells (methods run: r²SCAN) used 4.9 vCPU-hours.", "Of these, the runs added for the analysis of the Fermi level (methods run: r²SCAN) used 5.2 vCPU-hours.", "A calculation may also rest on runs that weren't added for it."]}}